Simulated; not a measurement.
{"property": "formation energy and charge levels of a defect in a 2D semiconductor or insulator", "host": "monolayer GaSe (GaSe type)", "formula": "GaSe", "defect": "W on a site of Ga", "symbol": "W_Ga", "series": ["Atoms on a site of Ga, in monolayer GaSe, with what is put in changing", "Monolayers with W on the site of a cation, with the host changing"], "method": "Plane-wave PAW DFT in our DFT code, on a free-standing monolayer that repeats only in its plane, with no symmetry and no vibrations. r²SCAN+rVV10 made 94 rough relaxations in a cell of 48 sites at one k-point, from different sites, remade bonds, random moves and net spins, and from the lowest neutral shapes among 120 relaxations in a learned potential. The search had no starts from the learned potential PET-MAD. In 3,051 other cases its starts gave a neutral form over 0.1 eV (4% of a typical gap) below the other first starts' in 1.0%, and such a form of another defect in 2.4%. That test covered only neutral states. r²SCAN+rVV10 relaxed the lowest few at each charge in the main cell of 144 sites at Γ, and HSE06, which has no dispersion here, relaxed the lowest few of those, and each charge's shape at the next. r²SCAN+rVV10 also tried HSE06's lowest. rev-vdW-DF2 relaxed only r²SCAN+rVV10's lowest, or failing that HSE06's. Each of these three functionals has its own lattice, which is held. Forces were brought under 0.025 eV/Å. The charges from −2 to +2 were tried. The screened hybrid is a single point on HSE06's structure. It is r²SCAN with a share of exact exchange that follows the sheet's calculated screening, from 13% at short range to 100% at long range. Spin–orbit coupling is only in the values that name it, which are single points with any moment along the normal. Each listed charge's lowest state in the main cell was tested by our DFT code's search for lower electronic states. A charged cell is corrected to a lone defect by our own form of the dielectric-slab correction (after Komsa and others, Phys. Rev. X 4, 031044), with r²SCAN+rVV10's static polarisabilities and the far atoms' potentials.", "lab_check_and_known_error": "This kind missed its lab check for levels, sites and ionisation energies, and passed it for the type of doping. The levels were measured by tunnelling in Mo and W dichalcogenides on substrates, while these sheets are free, and are themselves uncertain by 0.1 to 0.35 eV. With spin–orbit shifts added, HSE06's one-electron levels missed 21 measured depths by 0.30 eV on average (14% of the gap, against a mark of 10%), mostly by being shallower, and ordered 87% of clearly different pairs rightly. Its charge transition levels missed 12 by 0.29 eV (15%), the screened hybrid's by 0.27 (14%), and both ordered only 55% rightly. HSE06 had the measured type of doping in 24 of 26 cases, and the site, shape or spin in 10 of 14, some of them measured on thicker crystals, and two hosts' ionisation energies missed by 3% on average. Before doubtful measurements were set aside those were 25 of 29, 10 of 15 and, for three hosts, 6%. No formation energy was checked against a measurement. In r²SCAN+rVV10, and mostly in Mo and W dichalcogenides, a cell about twice as large moved formation energies and levels by 0.02 eV on average (under 1% of the mean energy or gap), though a shallow carrier's can move by 0.2. In that functional VASP repeated 49 formation energies to 0.02 eV on average (0.7% of their mean size), and 99 levels to under 0.01 eV (0.3% of the gap). In 59 cases from across this kind, a search with three times the starts found an HSE06 state that was over 0.1 eV lower (4% of a typical gap) at 10 of 195 charges, by up to 0.85 eV, though at none in a Mo or W dichalcogenide.", "definitions": "A defect counts as named while its guests stay near their sites and no other atom leaves its own by most of a bond. Other defects of the same atoms, such as swaps, weren't searched in full. Charge transition levels are thermodynamic, between the lowest shapes and spins found at each charge, and include the weakly screened energy of charging a sheet in vacuum. Of the band gaps, only the screened hybrid's and G₀W₀'s have that energy too, so a level just beyond another method's edge (a negative depth) can be inside a free sheet's gap. The screened hybrid's depths can be a few tenths of an eV too large, as its gap is mostly wider than G₀W₀'s and lacks spin–orbit coupling. A substrate or a dielectric would narrow the gap, and make donors and acceptors shallower. A carrier spreads over the cell if its mean weight on the outer half of the atoms is over 60% of that on all. A charge that is only such a carrier isn't counted, and a method that doesn't hold a charge has no value for its levels. A defect that is positive at mid-gap acts as a donor, and one that is negative as an acceptor, while a neutral one may still be a deep trap. There two charges are given where a level lies within 0.1 eV, and a neutral defect's spread carrier counts as given up. The screening length is 2π times the in-plane polarisability. One-electron levels are Kohn–Sham eigenvalues above that method's valence band, aligned by the far atoms with no charge correction. They're among the ten bands on either side of the last filled one, less those that spread over the cell. Without spin or spin–orbit coupling each holds two electrons. HSE06's solid reservoirs have r²SCAN+rVV10's cells, which are scaled to its own minimum unless they hold layers, chains or molecules. In a limit that is rich in one of the host's elements, the monolayer sets the other's, and no further compound is considered. A method in which the monolayer is unstable against its elements has no such limits. Heights count from the bent sheet, and nearest atoms are in Å from the defect's middle, with z along the normal. Moments are Hirshfeld's. A small v is a vacancy.", "notes": ["W_Ga(-1) is counted, in r²SCAN+rVV10 and the runs that start from it, with a net spin of 2 μB and another shape. There: One Se lies 0.95 Å outwards and 0.45 Å sideways from a site of Se, with 1 W at 2.33 Å and 1 Ga at 2.60 Å. From it, that site's other neighbours are 1 Ga at 3.11 Å. One W lies 0.58 Å outwards and 0.73 Å sideways from a site of Ga, with 3 Se at 2.33, 2.52 and 2.56 Å and 3 Ga at 2.64, 2.73 and 3.08 Å. Those two sites are 2.45 Å apart.", "W_Ga(-1) has another spin within 0.05 eV in HSE06, so its spin is undecided.", "In HSE06 the level to the charge +2 lies well inside the valence band, and isn't listed.", "In the screened hybrid the charge -2 is stable over less than 0.15 eV, which is within the method's error."], "host_values": {"lattice_constants_Å": {"HSE06": [3.776], "r²SCAN+rVV10": [3.751], "rev-vdW-DF2": [3.793]}, "bonds_in_HSE06_Å": {"Ga–Ga": [2.46], "Ga–Se": [2.47]}, "band_gap_eV": {"HSE06": 2.85, "screened hybrid": 3.74, "r²SCAN+rVV10": 2.59, "rev-vdW-DF2": 1.86, "r²SCAN+rVV10 with spin–orbit coupling": 2.57, "G₀W₀ from r²SCAN, on HSE06's structure": 3.68}, "valence_band_from_the_vacuum_eV": {"HSE06": -6.31, "screened hybrid": -6.79, "r²SCAN+rVV10": -6.08, "rev-vdW-DF2": -6.02, "r²SCAN+rVV10 with spin–orbit coupling": -6.06}, "static_screening_length_in_r²SCAN+rVV10_Å": 37.5, "carriers_trapped_by_the_perfect_sheet": {"about": "In the same cells and methods, the sheet with no defect was searched for a pair of holes or of electrons that traps itself, from joined atoms and broken bonds, and in HSE06 for a single carrier, from a few distortions. A positive depth means that they are lower trapped than in the band, and a negative one that the state is metastable. No barrier to trapping was calculated, and none of this was checked against a measurement.", "states": [{"carriers": "two electrons", "structure_in_HSE06": "One Ga lies 0.44 Å inwards and 0.91 Å sideways from a site of Ga, with 2 Ga at 2.42 and 2.65 Å and 2 Se at 2.49 Å. From it, that site's other neighbours are 1 Se at 3.48 Å. One Ga lies 0.45 Å inwards and 0.92 Å sideways from a site of Ga, with 2 Ga at 2.42 and 2.65 Å and 2 Se at 2.48 and 2.50 Å. From it, that site's other neighbours are 1 Se at 3.50 Å. Those two sites are 4.51 Å apart.", "transition": "(0/-2)", "below_the_conduction_band_eV": {"HSE06": -0.55, "screened hybrid": -0.11, "r²SCAN+rVV10": -0.57}}, {"carriers": "a hole", "structure_in_HSE06": "No bond is made or broken. The largest moment is 0.08 μB, on Se.", "transition": "(+1/0)", "above_the_valence_band_eV": {"HSE06": -0.27, "screened hybrid": 0.17}}, {"carriers": "two holes", "structure_in_HSE06": "Of the host's atoms, these have drawn apart: Ga–Ga from 2.46 to 4.26 Å.", "transition": "(+2/0)", "above_the_valence_band_eV": {"HSE06": -0.57, "screened hybrid": -0.21, "r²SCAN+rVV10": -0.91}}]}, "formation_energy_eV_per_formula_unit": {"HSE06": -1.42, "r²SCAN+rVV10": -1.26, "rev-vdW-DF2": -1.06}}, "formation_energy_when_neutral_eV": {"from bcc W and solid Ga (Cmce)": {"HSE06": 4.01, "r²SCAN+rVV10": 4.1, "rev-vdW-DF2": 4.1}, "on the two limits": "They are lower bounds, since a guest's own compounds with the host's elements may form first, which can raise them by several eV.", "Ga-rich, with W from bcc W": {"HSE06": 4.01, "r²SCAN+rVV10": 4.1, "rev-vdW-DF2": 4.1}, "Se-rich, with W from bcc W": {"HSE06": 2.59, "r²SCAN+rVV10": 2.84, "rev-vdW-DF2": 3.05}}, "charge_with_the_Fermi_level_at_mid_gap": {"HSE06": "0", "screened hybrid": "0", "r²SCAN+rVV10": "0", "rev-vdW-DF2": "+1 or 0"}, "charges_stable_within_the_gap": {"HSE06": [1, 0, -1], "screened hybrid": [1, 0, -1, -2]}, "charge_transition_levels": [{"transition": "(+1/0)", "from_the_vacuum_eV": {"HSE06": -5.27, "screened hybrid": -5.32, "r²SCAN+rVV10": -5.17, "rev-vdW-DF2": -5.15, "r²SCAN+rVV10 with spin–orbit coupling": -5.16}, "above_the_valence_band_eV": {"HSE06": 1.04, "screened hybrid": 1.47, "r²SCAN+rVV10": 0.91, "rev-vdW-DF2": 0.86, "r²SCAN+rVV10 with spin–orbit coupling": 0.9}, "below_the_conduction_band_eV": {"HSE06": 1.8, "screened hybrid": 2.27, "r²SCAN+rVV10": 1.68, "rev-vdW-DF2": 1.0, "r²SCAN+rVV10 with spin–orbit coupling": 1.67}}, {"transition": "(0/-1)", "caution": "Some of these results are doubtful; see the notes after them.", "from_the_vacuum_eV": {"HSE06": -4.1, "screened hybrid": -4.12, "r²SCAN+rVV10": -4.15, "rev-vdW-DF2": -4.54, "r²SCAN+rVV10 with spin–orbit coupling": -4.16}, "above_the_valence_band_eV": {"HSE06": 2.21, "screened hybrid": 2.67, "r²SCAN+rVV10": 1.94, "rev-vdW-DF2": 1.48, "r²SCAN+rVV10 with spin–orbit coupling": 1.9}, "below_the_conduction_band_eV": {"HSE06": 0.64, "screened hybrid": 1.07, "r²SCAN+rVV10": 0.65, "rev-vdW-DF2": 0.38, "r²SCAN+rVV10 with spin–orbit coupling": 0.67}, "notes_on_the_results": {"caution": ["At the charge -1, r²SCAN+rVV10 has another shape or spin than HSE06, and rev-vdW-DF2 starts from that."]}}, {"transition": "(-1/-2)", "caution": "Some of these results are doubtful; see the notes after them.", "from_the_vacuum_eV": {"HSE06": -3.2, "screened hybrid": -3.18, "r²SCAN+rVV10": -3.19, "rev-vdW-DF2": -3.24, "r²SCAN+rVV10 with spin–orbit coupling": -3.19}, "above_the_valence_band_eV": {"HSE06": 3.11, "screened hybrid": 3.61, "r²SCAN+rVV10": 2.89, "rev-vdW-DF2": 2.78, "r²SCAN+rVV10 with spin–orbit coupling": 2.87}, "below_the_conduction_band_eV": {"HSE06": -0.27, "screened hybrid": 0.13, "r²SCAN+rVV10": -0.3, "rev-vdW-DF2": -0.91, "r²SCAN+rVV10 with spin–orbit coupling": -0.3}, "notes_on_the_results": {"caution": ["At the charge -1, r²SCAN+rVV10 has another shape or spin than HSE06, and rev-vdW-DF2 starts from that. At the charge -2 the same atoms were 0.6 eV lower as another defect, in r²SCAN+rVV10's rough search, which isn't counted."]}}], "agreement_of_the_methods": "HSE06, r²SCAN+rVV10 and rev-vdW-DF2 agree on the sign of the formation energy from the elements, and span 0.09 eV, or 2% of the largest. HSE06, screened hybrid, r²SCAN+rVV10 and rev-vdW-DF2 agree on its charge at mid-gap, though a level lies close to there. From the vacuum, the 4 functionals' (+1/0) levels span 0.17 eV, or 6% of HSE06's gap. From the vacuum, the 4 functionals' (0/-1) levels span 0.44 eV, or 15% of HSE06's gap. From the vacuum, the 4 functionals' (-1/-2) levels span 0.06 eV, or 2% of HSE06's gap.", "states": [{"charge": 1, "method": "HSE06", "net_spin_μB": 2, "structure": "One W lies 0.32 Å outwards from a site of Ga, with 3 Se at 2.41 Å and 1 Ga at 2.62 Å.", "largest_moments_μB": ["W 1.56", "Se 0.06", "Se 0.06", "Se 0.06"], "Bader_charges_e": ["W +1.06"], "one_electron_levels_in_the_gap_eV": {"HSE06": ["1.81 (×2): up, empty, 42% on W, 36% on Se, 22% on Ga", "2.38: up, empty, 39% on Se, 32% on W, 30% on Ga", "2.05 (×2): down, empty, 49% on W, 26% on Se, 25% on Ga", "2.22 (×2): down, empty, 38% on W, 34% on Se, 28% on Ga", "2.67: down, empty, 42% on Se, 38% on Ga, 20% on W"], "r²SCAN+rVV10 with spin–orbit coupling": ["0.03 (×2): filled", "1.32: empty", "1.40: empty", "1.45: empty", "1.60: empty", "1.77 (×2): empty", "2.04: empty", "2.23: empty"]}, "charge_correction_eV": 0.73, "nearest_atoms": ["W 0.00 0.00 1.57", "Ga 0.00 0.00 -1.05", "Se 0.00 2.26 2.39", "Se 1.96 -1.13 2.39", "Se -1.96 -1.13 2.39"]}, {"charge": 0, "method": "HSE06", "net_spin_μB": 3, "structure": "One W lies 0.36 Å outwards and 0.25 Å sideways from a site of Ga, with 3 Se at 2.47 Å and 1 Ga at 2.58 Å.", "largest_moments_μB": ["W 2.23", "Se 0.09", "Se 0.09", "Ga 0.08", "Se 0.08"], "Bader_charges_e": ["W +0.92"], "one_electron_levels_in_the_gap_eV": {"HSE06": ["0.19 (×2): up, filled, 40% on Se, 39% on W, 22% on Ga", "0.95: up, filled, 43% on W, 38% on Se, 19% on Ga", "2.21: up, empty, 40% on W, 35% on Se, 25% on Ga", "2.66: up, empty, 39% on Se, 31% on Ga, 31% on W", "2.58: down, empty, 41% on W, 33% on Ga, 26% on Se", "2.62: down, empty, 36% on Ga, 35% on Se, 29% on W", "2.75: down, empty, 34% on Ga, 33% on Se, 32% on W", "2.79: down, empty, 38% on Ga, 37% on Se, 25% on W"], "r²SCAN+rVV10 with spin–orbit coupling": ["0.30: filled", "0.35: filled", "1.06: filled", "1.80: empty", "1.97: empty", "2.10: empty", "2.26 (×2): empty", "2.39: empty"]}, "nearest_atoms": ["W 0.00 0.00 1.65", "Ga -0.22 0.12 -0.92", "Se 1.95 -1.13 2.62", "Se -0.28 2.36 2.35", "Se -2.18 -0.94 2.35", "Ga 3.63 0.13 1.24", "Ga 1.70 -3.21 1.24", "Ga 1.69 3.41 1.25", "Ga -2.11 -3.17 1.25"], "next_states_found": [{"higher_by_eV": {"HSE06": 0.26}, "net_spin_μB": 1, "structure": "One W lies 0.34 Å outwards and 0.06 Å sideways from a site of Ga, with 3 Se at 2.41 and 2.45 (×2) Å and 1 Ga at 2.56 Å."}]}, {"charge": -1, "method": "HSE06", "net_spin_μB": 4, "structure": "One W lies 0.30 Å outwards from a site of Ga, with 3 Se at 2.52 Å and 1 Ga at 2.55 Å.", "largest_moments_μB": ["W 2.78", "Ga 0.15", "Se 0.11", "Se 0.11", "Se 0.11", "Ga 0.06", "Ga 0.06"], "Bader_charges_e": ["W +0.74"], "one_electron_levels_in_the_gap_eV": {"HSE06": ["0.04 (×2): up, filled, 64% on Se, 36% on Ga", "0.54 (×2): up, filled, 54% on W, 30% on Se, 17% on Ga", "1.52 (×2): up, filled, 44% on W, 34% on Se, 21% on Ga", "2.79: up, empty, 43% on Se, 35% on Ga, 22% on W", "0.05 (×2): down, filled, 64% on Se, 36% on Ga"], "r²SCAN+rVV10 with spin–orbit coupling": ["0.07 (×2): filled", "0.15: filled", "0.20: filled", "0.47: filled", "0.57: filled", "0.79: filled", "0.87: filled", "1.78: empty", "2.00: empty", "2.14: empty", "2.39: empty", "2.53: empty"]}, "charge_correction_eV": 0.72, "nearest_atoms": ["W 0.00 0.00 1.61", "Ga 0.00 0.00 -0.94", "Se 2.04 -1.18 2.49", "Se -0.01 2.36 2.50", "Se -2.05 -1.18 2.51", "Ga 1.88 3.26 1.27", "Ga -1.89 -3.27 1.27", "Ga 3.78 0.00 1.27", "Ga -3.78 0.00 1.27", "Ga -1.90 3.27 1.27", "Ga 1.89 -3.28 1.27"], "next_states_found": [{"higher_by_eV": {"HSE06": 0.04}, "net_spin_μB": 2, "structure": "One W lies 0.52 Å outwards and 0.72 Å sideways from a site of Ga, with 3 Se at 2.33, 2.53 and 2.57 Å and 3 Ga at 2.65, 2.74 and 3.18 Å. Of the host's atoms, these have drawn apart: Ga–Se from 2.47 to 3.09 Å."}]}, {"charge": -2, "method": "HSE06", "net_spin_μB": 3, "structure": "One Se lies 1.01 Å outwards and 0.66 Å sideways from a site of Se, with 1 W at 2.44 Å and 1 Ga at 2.46 Å. From it, that site's other neighbours are 1 Ga at 3.35 Å. One W lies 0.48 Å outwards and 0.72 Å sideways from a site of Ga, with 3 Se at 2.44, 2.54 and 2.69 Å and 3 Ga at 2.62, 2.65 and 3.12 Å. Those two sites are 2.46 Å apart.", "largest_moments_μB": ["W 2.18", "Se 0.19", "Se 0.08", "Ga 0.08", "Se 0.07", "Ga 0.06", "Ga 0.05"], "Bader_charges_e": ["Se -0.76", "W +0.82"], "one_electron_levels_in_the_gap_eV": {"HSE06": ["0.16: up, filled, 63% on Se, 36% on Ga", "0.23: up, filled, 61% on Se, 34% on Ga, 6% on W", "0.63: up, filled, 52% on W, 30% on Se, 19% on Ga", "0.79: up, filled, 39% on Ga, 36% on Se, 25% on W", "1.14: up, filled, 40% on Se, 34% on W, 25% on Ga", "1.50: up, filled, 51% on Se, 36% on W, 13% on Ga", "0.08: down, filled, 63% on Se, 33% on Ga", "0.21: down, filled, 63% on Se, 35% on Ga", "0.38: down, filled, 59% on Se, 34% on Ga, 7% on W", "1.20: down, filled, 43% on Ga, 42% on Se, 14% on W", "2.78: down, empty, 42% on Ga, 37% on Se, 21% on W"], "r²SCAN+rVV10 with spin–orbit coupling": ["0.07: filled", "0.16: filled", "0.20: filled", "0.25: filled", "0.37: filled", "0.76: filled", "0.84: filled", "1.10: filled", "1.18: filled", "1.62: filled", "2.25: empty", "2.55: empty"]}, "charge_correction_eV": 2.96, "nearest_atoms": ["Se -0.48 0.56 3.47", "W 0.30 -1.02 1.78", "Ga 0.23 -1.51 -0.79", "Ga 1.90 0.99 1.15", "Ga -1.66 1.40 1.48", "Se 2.11 -2.72 2.33", "Se -1.66 -2.73 2.48", "Se -3.76 0.48 2.44", "Se 2.00 3.46 2.30", "Se -1.75 3.74 2.38", "Ga -1.69 -4.86 1.31", "Ga 2.05 -4.92 1.25", "Ga -3.58 -1.72 1.35"], "next_states_found": [{"higher_by_eV": {"HSE06": 0.31}, "net_spin_μB": 5, "structure": "One W lies 0.06 Å outwards from a site of Ga, with 1 Ga at 2.53 Å and 3 Se at 2.61 Å."}]}], "lowest_neutral_shapes_of_the_search": [{"method": "r²SCAN+rVV10, roughly, in the small cell", "above_the_lowest_eV": 0.0, "net_spin_μB": 3, "structure": "One W lies 0.35 Å outwards and 0.25 Å sideways from a site of Ga, with 3 Se at 2.46 Å and 1 Ga at 2.56 Å."}, {"method": "r²SCAN+rVV10, roughly, in the small cell", "above_the_lowest_eV": 0.35, "net_spin_μB": 3, "structure": "One W lies 0.39 Å inwards and 0.34 Å sideways from a site of Ga, with 1 Ga at 2.52 Å and 4 Se at 2.55 (×2), 2.57 and 2.70 Å. The sheet bends by 0.2 Å across the cell."}, {"method": "r²SCAN+rVV10, roughly, in the small cell", "above_the_lowest_eV": 0.85, "net_spin_μB": 3, "structure": "One Ga lies 0.21 Å outwards and 1.04 Å sideways from a site of Ga, with 3 Se at 2.28 and 2.67 (×2) Å and 1 W at 2.43 Å. One W lies 0.82 Å inwards and 0.46 Å sideways from a site of Ga, with 1 Ga at 2.43 Å and 5 Se at 2.60 (×2), 2.72 and 2.78 (×2) Å. Those two sites are 2.44 Å apart, one above the other. The sheet bends by 0.2 Å across the cell."}], "run_times": ["r²SCAN+rVV10 single point in our DFT code (48 atoms): 17 s on 4 vCPUs (AMD EPYC).", "r²SCAN+rVV10 rough relaxations of the search, up to eight in turn, in our DFT code, 21 runs (48 atoms): 100 to 2,232 s each on 4 vCPUs (AMD EPYC 9755).", "relaxations with a learned potential, and not DFT (48 atoms): 5 s on one shared H100.", "r²SCAN+rVV10 single point in our DFT code, 7 runs (144 atoms): 64 to 390 s each on 16 vCPUs (AMD EPYC, AMD EPYC 9755).", "r²SCAN+rVV10 relaxation in our DFT code, 11 runs (144 atoms): 433 to 788 s each on 16 vCPUs (AMD EPYC 9755).", "HSE06 single point in our DFT code (144 atoms): 14 s on one H200.", "HSE06 relaxation in our DFT code, 16 runs (144 atoms): 23 to 38 s each on one H100.", "HSE06 search for a lower electronic state in our DFT code, 6 runs (144 atoms): 47 to 75 s each on one H100.", "r²SCAN+rVV10 search for a lower electronic state in our DFT code, 5 runs (144 atoms): 539 to 1,038 s each on 16 vCPUs (AMD EPYC 9755).", "screened hybrid single point in our DFT code (144 atoms): 48 s on one H200.", "screened hybrid single point with a search for a lower electronic state in our DFT code, 5 runs (144 atoms): 162 to 203 s each on one H100.", "rev-vdW-DF2 single point in our DFT code (144 atoms): 47 s on 16 vCPUs (AMD EPYC).", "rev-vdW-DF2 relaxation with a search for a lower electronic state in our DFT code, 5 runs (144 atoms): 519 to 969 s each on 16 vCPUs (AMD EPYC 9755).", "r²SCAN+rVV10 spin–orbit single point in our DFT code (144 atoms): 16 s on one H200.", "r²SCAN+rVV10 spin–orbit single point with a search for a lower electronic state in our DFT code, 5 runs (144 atoms): 47 to 68 s each on one H100."]}